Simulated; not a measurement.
{"formula": "Rb3AuCl2", "space_group": "I4/mmm", "property": "spin–orbit splittings at the band edges", "method": {"name": "r²SCAN with spin–orbit coupling", "program": "dft", "known_error": "In our tests on 11 semiconductors with no atom heavier than tellurium, r²SCAN's split-off energies were typically 5% under the measured ones (in Carrier and Wei, arXiv:cond-mat/0403409), while its gaps are usually too narrow, and its spin splittings have had only one test against measurement (Sakano et al., arXiv:1205.3005)."}, "notes": ["The bands, and so the gap, were made self-consistent with spin–orbit coupling, with no atom moved.", "The crystal has an inversion, which with time reversal keeps every level twofold, so no band's spins are split.", "Coordinates of k are in the reciprocal axes of the conventional cell.", "The remaining notes are on the crystal's structure and ground state.", "In our tests on compounds of Rh, Ir, Pd, Pt or Au with oxygen or a halogen, the gap in r²SCAN+rVV10 was typically 30 to 50% narrower than HSE06's, which may itself be too wide."], "structure": {"cell": {"a": 4.701, "c": 19.942}, "sites": [["Rb", "2a", 0, 0, 0], ["Rb", "4e", 0, 0, 0.3298], ["Au", "2b", 0, 0, 0.5], ["Cl", "4e", 0, 0, 0.1663]], "relaxed_in": "r²SCAN+rVV10", "starting_structure": "a calculated one from the Alexandria database"}, "values": {"r²SCAN_gap_without_the_coupling_eV": 3.18, "r²SCAN_gap_with_the_coupling_eV": 3.08, "valence_top_at": "zone-boundary point k = (0.5, 0, 0.5)", "conduction_bottom_at": "zone-boundary point k = (0.5, 0, 0.5)", "valence_spin_splitting_meV": 0, "valence_spin_splitting_coefficient_α_eV_Å": 0, "conduction_spin_splitting_meV": 0, "conduction_spin_splitting_coefficient_α_eV_Å": 0}, "ground_state": {"method": "r²SCAN+rVV10", "program": "dft", "energy_above_hull_meV_per_atom": 51, "magnetic_order": "none"}, "notes_on_the_results": {"notes": ["Without the coupling, neither edge is a threefold level that lies clear of the other bands, so no split-off energy is given."]}, "run_times": {"this_property": ["r²SCAN single point, 2 runs (6 atoms): 8 s (75 k-points) and 8 s (243 k-points) on 4 vCPUs (Intel Xeon).", "r²SCAN single point with band energies, 3 runs (6 atoms, 75 k-points): from 7 s (bands at 18 k-points) to 11 s (bands at 50 k-points) on 4 vCPUs (Intel Xeon), summing to 25 s.", "r²SCAN+SOC single point with band energies (6 atoms, 75 k-points, with a search for the band edges over many further k-points): 6 s on 16 vCPUs (Intel Xeon).", "Together these used 4.3 vCPU-minutes."]}}